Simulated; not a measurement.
{"formula": "Y6Mg5In", "space_group": "Cmmm", "property": "electric field gradients and quadrupole couplings", "method": {"name": "r²SCAN", "program": "dft", "known_error": "In our tests on 74 crystals, 83 quadrupole couplings of various elements lay typically 10% from the measured ones, and within 25% four times in five, though small ones can be far off."}, "notes": ["The gradients are for atoms at rest. Vzz is the tensor's principal value of largest size. A coupling is the size of eQVzz/h, for the isotope's tabulated quadrupole moment Q (Stone, IAEA, INDC(NDS)-0833, 2021). A site's number counts its element's sites in the structure's order.", "Spin–orbit coupling is left out, which can move the gradients at and beside In. In our tests it moved some heavy elements' by next to nothing, and Bi's in Bi₂Se₃ by over half."], "caution": "Some of these results are doubtful; see the notes after them.", "values": {"sites": {"Y1": {"Vzz_1e21_V_per_m2": null}, "Y2": {"Vzz_1e21_V_per_m2": -0.66, "asymmetry": 0.58}, "Mg1": {"Vzz_1e21_V_per_m2": 0.88, "asymmetry": 0.08, "isotope": "25Mg", "quadrupole_coupling_size_MHz": 4.22, "highest_NQR_line_MHz": 1.26}, "Mg2": {"Vzz_1e21_V_per_m2": -0.05, "asymmetry": 0.67, "isotope": "25Mg", "quadrupole_coupling_size_MHz": 0.264, "highest_NQR_line_MHz": 0.074}, "Mg3": {"Vzz_1e21_V_per_m2": -0.32, "asymmetry": 0.19, "isotope": "25Mg", "quadrupole_coupling_size_MHz": 1.55, "highest_NQR_line_MHz": 0.463}, "In": {"Vzz_1e21_V_per_m2": -1.12, "asymmetry": 0.33, "Vzz_axis": "along c", "isotope": "115In", "quadrupole_coupling_size_MHz": 20.8, "highest_NQR_line_MHz": 3.44}}}, "structure": {"cell": {"a": 5.375, "b": 16.15, "c": 7.578}, "sites": [["Y", "4k", 0, 0, 0.2514], ["Y", "8n", 0, 0.3342, 0.2501], ["Mg", "2b", 0.5, 0, 0], ["Mg", "4i", 0, 0.1669, 0], ["Mg", "4j", 0, 0.171, 0.5], ["In", "2c", 0.5, 0, 0.5]], "relaxed_in": "r²SCAN", "starting_structure": "a calculated one from the Alexandria database"}, "ground_state": {"method": "r²SCAN", "program": "dft", "energy_above_hull_meV_per_atom": 0, "magnetic_order": "none"}, "notes_on_the_results": {"notes": ["In 10²¹ V/m², Vzz comes out as −0.08 (asymmetry 0.35) at Y1. That isn't given as a value, since it changes much with the k-points.", "At In, a coarser mesh of k-points changes the gradient by 5%.", "By Löwdin's projections, In's p orbital along the axis of Vzz holds 1.02 electrons, and the two across it 1.01 each on average. These counts move charge from anions to cations, so they compare only between sites with like neighbours, and to about 0.03 electron. In our tests an imbalance of under 0.2 electron followed the gradient poorly.", "At Y2, Mg1, Mg2 and Mg3, a coarser mesh of k-points may change the gradient by up to a quarter, or by 0.04 × 10²¹ V/m² where it is small."]}, "run_times": {"this_property": ["r²SCAN single point with electric field gradients, 2 runs (12 atoms): 8 s (270 k-points) and 14 s (560 k-points) on 16 vCPUs (AMD EPYC).", "r²SCAN single point (12 atoms, 270 k-points): 9 s on 16 vCPUs (AMD EPYC).", "Together these used 8.3 vCPU-minutes."]}}